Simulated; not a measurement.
{"formula": "In2SeS2", "space_group": "P-3m1", "property": "electronic permittivity and Born charges", "method": {"name": "HSE06 perturbation theory, with the ions held, on the structure from r²SCAN+rVV10", "program": "dft", "known_error": "In our tests of HSE06 on 19 crystals without moments, the electronic permittivity was typically 2% from the measured one, and at worst 35% too low."}, "notes": ["The indices and the reflectance, at normal incidence, hold well below the gap and above the vibrations, and the polarisability is by Clausius and Mossotti's relation. A single permittivity is a mean over directions, and the single index and the reflectance follow from the mean electronic permittivity. The principal indices are listed lowest first, and the birefringence is their spread.", "Tensors have x along a and y in the plane of a and b, and a Born tensor is that of the atom at its site's listed position, with a row for each direction of the field."], "caution": "Some of these results are doubtful; see the notes after them.", "structure": {"cell": {"a": 3.854, "c": 9.186}, "sites": [["In", "2d", "1/3", "2/3", 0.2049], ["Se", "1a", 0, 0, 0], ["S", "2d", "1/3", "2/3", 0.6649]], "relaxed_in": "r²SCAN+rVV10", "starting_structure": "a calculated one from the Alexandria database"}, "values": {"electronic_permittivity": 7.42, "refractive_index": 2.72, "principal_refractive_indices": [2.397, 2.874, 2.874], "birefringence": 0.477, "reflectance_below_the_gap": 0.214, "electronic_polarisability_Å3_per_formula_unit": 19.2, "electronic_permittivity_tensor": [[8.26, 0, 0], [0, 8.26, 0], [0, 0, 5.75]], "born_charges_e": [{"site": "In", "mean": 3.5, "tensor": [[4.16, 0, 0], [0, 4.16, 0], [0, 0, 2.19]]}, {"site": "Se", "mean": -3.14, "tensor": [[-3.7, 0, 0], [0, -3.7, 0], [0, 0, -2.01]]}, {"site": "S", "mean": -1.93, "tensor": [[-2.31, 0, 0], [0, -2.31, 0], [0, 0, -1.19]]}]}, "ground_state": {"method": "r²SCAN+rVV10", "program": "dft", "energy_above_hull_meV_per_atom": 35, "magnetic_order": "none"}, "notes_on_the_results": {"notes": ["Where the gap without exact exchange is narrow or closed, as it is here, HSE06's electronic permittivity can be far off.", "The structure's stability wasn't tested in HSE06. In r²SCAN+rVV10 a vibration at Γ is imaginary, at 55i cm⁻¹.", "The remaining notes are on the crystal's structure and ground state.", "The crystal's relaxation moved far from the starting structure.", "The crystal's relaxation began in space group C2/m with 10 atoms in the primitive cell, and ended within 0.03 Å of the higher symmetry of space group P-3m1.", "At its size, the gap in r²SCAN+rVV10 is typically 20 to 40% too narrow, by our tests, and can be under half the real one."]}, "run_times": {"this_property": ["HSE06 single point (5 atoms, 72 k-points): 10 s on 16 vCPUs (AMD EPYC).", "HSE06 DFPT permittivity and Born charges with their ground state (5 atoms, 72 k-points, 1,176-point k-mesh for the field's response in a reduced basis, 1,536-point k-mesh for the sum of the electric susceptibility, 3×3×3 k-mesh for the exact exchange in that response): 7.2 min on 32 vCPUs (Intel Xeon).", "Together these used 3.9 vCPU-hours."]}}